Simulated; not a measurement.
{"material": "amorphous SiO₂/largely crystalline HfO₂ with an oxide layer of 75% Nb and 25% Sn", "family": "dipole layers between amorphous silica and largely crystalline hafnia", "design": {"dopant": "Nb", "codopant": "Sn", "share": 25}, "added_cations_1e14_per_cm2": {"Nb": 5.44, "Sn": 1.81}, "method": "Learned potentials made this structure. NEP89 quenched the two films, and PET-MAD relaxed them, and then, with every mass set to 25 u, melted the middle of the stack at 5000 K, held it at 3200 K for 4.5 ps, cooled it to 1400 K in 9 ps and then to 100 K, and relaxed it. r²SCAN at 500 eV (PAW, Γ point, dipole correction) then relaxed it for up to 12 steps, towards 0.12 eV/Å. Atoms tagged 0 stayed where the potentials put them, and those tagged 2 moved as one body. The undoped stacks' and crystalline oxides' values were calculated beforehand in the DFT code, with the same PAW files. A threshold shift is the vacuum step of a blank, which is the same stack with a layer of HfO₂, less this stack's.", "check_against_measurements": "This method missed its check: for six elements, differences between mean shifts were 0.32 V off, where 0.25 was allowed and predicting no change gives 0.44. That supports a large change's direction, and not its size. The other quantities are unchecked. No measured shift was compared for Nb. No measured shift was compared for Sn.", "limits": "There is no silicon channel, gate metal or fixed charge, and the layer was put at the interface by hand. The potentials have no explicit long-range electrostatics. PET-MAD's energies favour large dipoles more than r²SCAN's do, so it probably exaggerates differences between layers. The slab's free faces can set its gap. The melt's height is fixed by an assumed volume for each oxide, which the added thickness mostly repeats.", "note": "This is one small glass. Its step scatters from glass to glass by 0.6 to 1.2 V, depending on the layer, so only the mean of many is a prediction. A state's shares are as the DFT code divides it among the atoms, and another division would give other shares.", "zero_of_the_shifts": "The blank only adds HfO₂ to HfO₂, which should shift nothing, yet its vacuum step lies 0.26 ± 0.05 V from that of the stack with no layer, for an unknown cause. So the zero of these shifts is unsure by about that much, and those from the blank were mostly more negative than the measured ones. This layer's mean shift is negative from the blank and positive from the stack with no layer, so the calculation doesn't show which way it moves a threshold.", "threshold_shift_of_all_cells_V": {"mean": -0.261, "standard_error": 0.077, "cells": 123, "mean_from_the_stack_with_no_layer": 0.012}, "r2SCAN": {"vacuum_step_hafnia_less_silica_eV": -0.18, "slab_gap_eV": 2.176, "highest_filled_state_shares": {"Si": 0.0, "O": 0.95, "Hf": 0.04, "Nb": 0.01, "Sn": 0.0}, "lowest_empty_state_shares": {"Si": 0.07, "O": 0.55, "Hf": 0.0, "Nb": 0.0, "Sn": 0.38}, "threshold_shift_V": -1.795, "largest_force_left_eV_per_angstrom": 0.115, "dopants": {"Nb": {"effective_coordination_number": 4.31, "oxygen_bond_angstrom": 1.898, "share_of_its_oxygens_on_Si": 0.36, "share_of_its_oxygens_on_Hf": 0.52}, "Sn": {"effective_coordination_number": 4.08, "oxygen_bond_angstrom": 1.976, "share_of_its_oxygens_on_Si": 0.89, "share_of_its_oxygens_on_Hf": 0.22}}, "Si_O_Si_bridges": 39, "oxygens_on_one_Si": 18, "O_O_bonds": 0}, "structure_from_the_learned_potentials": {"cell_angstrom": [10.5, 10.5, 30.0], "elements": "Si Si O O O Si O Si Si O O Si O O Si O O O O O O Si O O Si Si Si Si O O O Si O O O O Si O Si O O O O O Si O O O Si O O Si O Si O O Si O O O Si O Si O O O O O Si O Si O O O O Hf O Hf O Hf O O Hf O Hf Hf O O Hf O O O Hf O Hf O Hf O O O Hf O Hf O Hf Hf O Hf O O O O O O O O O O O O Hf O O O O Hf Hf O O Hf O O O Hf Hf Hf O Hf O O Hf O O O O O O Nb O O Sn O Nb Nb Nb Nb O O O Nb O O O O O O O O Sn O O", "tags": "011011000100011110110110101111011001110111111100100100111010000011000100212111112222122221121212211111221112212111212121221212121222212221112211111111111111111111111111111", "positions_angstrom": [[5.265, 9.789, 6.377], [7.556, 5.767, 9.477], [4.801, 5.891, 15.213], [4.364, 3.748, 6.782], [8.589, 5.103, 10.529], [1.176, 9.54, 12.702], [2.082, 4.79, 7.432], [4.171, 7.804, 8.39], [0.012, 1.104, 7.104], [4.953, 1.011, 11.804], [4.382, 6.175, 8.109], [0.307, 8.926, 6.112], [2.952, 1.602, 7.587], [8.027, 1.487, 15.677], [8.996, 9.549, 10.97], [3.969, 3.373, 14.75], [5.223, 4.595, 12.927], [5.263, 8.869, 7.754], [9.776, 2.841, 11.122], [1.876, 8.877, 16.943], [6.665, 4.502, 8.902], [3.28, 7.773, 11.424], [1.768, 2.919, 9.343], [0.81, 10.486, 6.215], [9.953, 0.625, 17.595], [8.231, 9.89, 6.349], [0.7, 9.069, 15.868], [7.268, 7.453, 12.058], [1.796, 8.269, 11.885], [6.144, 10.129, 18.251], [0.596, 0.721, 8.602], [5.201, 4.437, 14.542], [9.361, 4.806, 16.392], [3.448, 6.298, 5.741], [4.139, 8.991, 5.451], [7.68, 9.042, 11.855], [3.669, 0.103, 11.434], [6.712, 2.922, 10.919], [2.056, 1.378, 8.92], [10.289, 9.888, 11.913], [9.364, 8.363, 9.925], [0.478, 10.449, 18.716], [6.847, 6.821, 10.571], [2.764, 3.646, 12.262], [9.979, 4.309, 10.46], [0.39, 2.009, 13.39], [1.498, 8.148, 5.321], [10.365, 4.466, 8.908], [9.515, 2.461, 12.706], [6.758, 9.815, 5.69], [2.825, 8.132, 7.532], [5.752, 3.512, 9.788], [8.307, 6.558, 8.201], [2.994, 7.885, 5.924], [3.617, 7.787, 9.865], [2.952, 0.519, 10.014], [3.964, 4.702, 11.904], [8.932, 0.849, 6.74], [0.584, 5.85, 14.379], [9.318, 9.075, 5.423], [3.603, 5.219, 7.002], [0.397, 2.699, 6.993], [4.455, 2.186, 7.388], [5.073, 0.924, 6.551], [4.492, 4.313, 10.423], [0.418, 5.143, 11.528], [5.297, 2.321, 8.787], [10.45, 8.149, 7.53], [1.056, 3.74, 8.102], [4.19, 9.105, 11.744], [9.045, 8.014, 8.36], [8.076, 9.159, 7.782], [2.057, 5.72, 24.619], [5.132, 7.377, 20.76], [9.053, 5.72, 24.616], [7.061, 6.436, 20.59], [9.353, 4.296, 21.041], [3.572, 6.064, 20.593], [10.294, 7.688, 16.062], [7.465, 10.28, 20.011], [9.046, 2.91, 24.675], [2.052, 0.469, 24.625], [0.304, 1.761, 24.253], [0.308, 0.508, 22.67], [4.069, 5.889, 17.278], [9.06, 9.599, 23.156], [9.058, 0.471, 24.627], [0.303, 3.234, 22.867], [3.805, 7.01, 24.252], [7.56, 4.777, 19.487], [3.662, 9.749, 19.026], [5.554, 8.159, 24.679], [5.624, 3.921, 19.086], [5.55, 0.469, 24.612], [1.878, 8.646, 19.011], [7.313, 0.502, 22.669], [2.056, 4.347, 23.148], [6.819, 9.195, 15.411], [1.954, 4.638, 21.055], [2.283, 1.83, 20.645], [3.784, 2.216, 16.498], [5.64, 10.067, 20.943], [9.05, 4.345, 23.15], [7.291, 5.756, 22.669], [0.139, 6.019, 20.529], [3.929, 0.647, 20.462], [8.468, 0.034, 18.001], [5.548, 4.349, 23.152], [2.057, 2.912, 24.676], [7.878, 1.906, 19.98], [2.055, 8.162, 24.677], [8.97, 6.929, 20.844], [1.982, 9.79, 20.916], [9.113, 3.869, 13.518], [7.309, 8.48, 22.867], [0.034, 2.404, 19.963], [5.55, 5.717, 24.63], [9.214, 10.007, 20.948], [3.793, 0.5, 22.664], [0.19, 4.697, 18.798], [5.556, 9.591, 23.148], [5.548, 2.91, 24.676], [1.832, 7.202, 20.657], [3.806, 8.476, 22.859], [5.005, 7.794, 16.851], [3.8, 1.76, 24.245], [1.815, 3.368, 19.397], [3.802, 3.224, 22.851], [5.43, 4.726, 20.981], [7.304, 7.009, 24.253], [0.308, 8.48, 22.857], [0.309, 5.757, 22.664], [7.298, 3.23, 22.857], [0.475, 0.619, 20.667], [0.308, 7.013, 24.247], [2.057, 9.598, 23.15], [3.809, 5.753, 22.668], [5.218, 8.339, 18.885], [6.692, 3.992, 15.073], [3.358, 7.235, 18.733], [7.3, 1.763, 24.248], [9.06, 8.16, 24.679], [8.275, 1.441, 12.89], [5.376, 1.053, 16.219], [2.533, 1.327, 15.217], [5.644, 6.067, 18.592], [3.496, 4.668, 19.07], [8.886, 3.314, 19.423], [2.399, 2.346, 17.842], [2.016, 5.664, 16.786], [6.941, 1.101, 11.492], [0.316, 7.189, 18.599], [5.361, 7.921, 14.922], [9.948, 5.542, 13.115], [8.144, 3.318, 16.15], [0.262, 6.088, 17.027], [10.354, 10.434, 16.189], [4.769, 3.94, 17.117], [3.483, 6.271, 11.969], [6.921, 0.134, 16.58], [8.635, 6.856, 12.748], [2.352, 0.312, 12.487], [1.002, 9.218, 14.25], [6.13, 7.373, 13.176], [7.177, 8.264, 19.565], [9.707, 2.263, 17.562], [7.267, 3.212, 17.726], [8.295, 0.337, 10.271], [2.335, 2.282, 13.589], [4.898, 2.11, 19.546], [3.996, 8.805, 14.427]]}, "structure_after_r2SCAN": {"cell_angstrom": [10.5, 10.5, 30.0], "elements": "Si Si O O O Si O Si Si O O Si O O Si O O O O O O Si O O Si Si Si Si O O O Si O O O O Si O Si O O O O O Si O O O Si O O Si O Si O O Si O O O Si O Si O O O O O Si O Si O O O O Hf O Hf O Hf O O Hf O Hf Hf O O Hf O O O Hf O Hf O Hf O O O Hf O Hf O Hf Hf O Hf O O O O O O O O O O O O Hf O O O O Hf Hf O O Hf O O O Hf Hf Hf O Hf O O Hf O O O O O O Nb O O Sn O Nb Nb Nb Nb O O O Nb O O O O O O O O Sn O O", "tags": "011011000100011110110110101111011001110111111100100100111010000011000100212111112222122221121212211111221112212111212121221212121222212221112211111111111111111111111111111", "positions_angstrom": [[5.265, 9.789, 6.377], [7.537, 5.782, 9.469], [4.556, 6.104, 15.084], [4.364, 3.748, 6.782], [8.574, 5.129, 10.516], [1.144, 9.656, 12.605], [2.082, 4.79, 7.432], [4.171, 7.804, 8.39], [0.012, 1.104, 7.104], [4.963, 1.035, 11.795], [4.382, 6.175, 8.109], [0.307, 8.926, 6.112], [2.952, 1.602, 7.587], [7.79, 1.734, 15.49], [8.966, 9.591, 10.915], [3.729, 3.557, 14.79], [5.074, 4.646, 12.916], [5.263, 8.869, 7.754], [9.75, 2.874, 11.129], [1.566, 9.12, 16.792], [6.665, 4.502, 8.902], [3.24, 7.813, 11.405], [1.773, 2.919, 9.333], [0.81, 10.486, 6.215], [9.667, 0.938, 17.38], [8.231, 9.89, 6.349], [0.412, 9.329, 15.711], [7.185, 7.493, 12.024], [1.769, 8.357, 11.838], [5.841, 10.439, 18.022], [0.596, 0.721, 8.602], [4.98, 4.602, 14.541], [9.111, 5.142, 16.199], [3.448, 6.298, 5.741], [4.139, 8.991, 5.451], [7.696, 9.05, 11.828], [3.669, 0.141, 11.423], [6.685, 2.97, 10.936], [2.056, 1.378, 8.92], [10.291, 9.997, 11.762], [9.357, 8.376, 9.91], [0.189, 10.81, 18.528], [6.812, 6.852, 10.524], [2.702, 3.613, 12.204], [9.964, 4.336, 10.468], [0.405, 2.01, 13.36], [1.498, 8.148, 5.321], [10.365, 4.466, 8.908], [9.521, 2.47, 12.718], [6.758, 9.815, 5.69], [2.825, 8.132, 7.532], [5.727, 3.532, 9.788], [8.307, 6.558, 8.201], [2.994, 7.885, 5.924], [3.597, 7.791, 9.846], [2.961, 0.531, 9.991], [3.858, 4.715, 11.857], [8.932, 0.849, 6.74], [0.46, 6.054, 14.354], [9.318, 9.075, 5.423], [3.603, 5.219, 7.002], [0.397, 2.699, 6.993], [4.455, 2.186, 7.388], [5.073, 0.924, 6.551], [4.451, 4.326, 10.39], [0.361, 5.182, 11.561], [5.297, 2.321, 8.787], [10.45, 8.149, 7.53], [1.056, 3.74, 8.102], [4.185, 9.138, 11.669], [9.045, 8.014, 8.36], [8.076, 9.159, 7.782], [1.694, 6.148, 24.438], [4.787, 7.766, 20.589], [8.689, 6.148, 24.435], [6.725, 6.843, 20.436], [8.982, 4.682, 20.872], [3.239, 6.433, 20.41], [9.95, 7.99, 15.872], [7.124, 10.676, 19.784], [8.683, 3.338, 24.494], [1.688, 0.897, 24.444], [-0.06, 2.189, 24.072], [-0.056, 0.936, 22.488], [3.744, 6.22, 17.114], [8.696, 10.027, 22.975], [8.694, 0.899, 24.446], [-0.06, 3.662, 22.686], [3.442, 7.438, 24.07], [7.216, 5.188, 19.324], [3.319, 10.111, 18.805], [5.191, 8.587, 24.497], [5.328, 4.279, 18.912], [5.187, 0.897, 24.431], [1.542, 8.989, 18.842], [6.949, 0.93, 22.488], [1.692, 4.775, 22.967], [6.5, 9.465, 15.157], [1.574, 5.058, 20.855], [1.941, 2.239, 20.385], [3.584, 2.483, 16.668], [5.284, 10.535, 20.714], [8.687, 4.773, 22.968], [6.927, 6.184, 22.488], [-0.199, 6.43, 20.354], [3.544, 1.003, 20.229], [8.182, 0.387, 17.834], [5.184, 4.777, 22.971], [1.694, 3.34, 24.495], [7.416, 2.347, 19.795], [1.692, 8.59, 24.496], [8.631, 7.324, 20.685], [1.679, 10.218, 20.729], [9.108, 3.847, 13.575], [6.946, 8.908, 22.685], [-0.355, 2.763, 19.765], [5.187, 6.145, 24.449], [8.859, 10.441, 20.747], [3.429, 0.928, 22.483], [-0.207, 5.071, 18.628], [5.192, 10.019, 22.967], [5.184, 3.338, 24.495], [1.498, 7.61, 20.492], [3.442, 8.904, 22.678], [4.715, 8.082, 16.677], [3.436, 2.188, 24.064], [1.439, 3.779, 19.189], [3.438, 3.652, 22.67], [5.056, 5.047, 20.804], [6.941, 7.437, 24.072], [-0.056, 8.908, 22.675], [-0.054, 6.185, 22.483], [6.934, 3.658, 22.676], [0.128, 1.005, 20.482], [-0.056, 7.441, 24.066], [1.693, 10.026, 22.969], [3.446, 6.181, 22.486], [4.886, 8.7, 18.685], [6.491, 4.212, 15.005], [3.037, 7.587, 18.566], [6.937, 2.191, 24.066], [8.696, 8.588, 24.498], [8.294, 1.428, 12.849], [5.198, 1.404, 16.001], [2.515, 1.399, 15.299], [5.289, 6.391, 18.466], [3.172, 5.003, 18.901], [8.522, 3.722, 19.287], [1.885, 2.863, 17.538], [1.714, 5.989, 16.684], [6.933, 1.148, 11.483], [-0.018, 7.546, 18.433], [5.129, 8.098, 14.754], [9.848, 5.578, 13.128], [7.99, 3.556, 16.014], [-0.045, 6.418, 16.856], [10.067, 10.698, 15.998], [4.532, 4.298, 16.971], [3.363, 6.283, 11.898], [6.656, 0.411, 16.342], [8.477, 6.814, 12.757], [2.358, 0.373, 12.455], [0.827, 9.407, 14.132], [5.975, 7.485, 13.06], [6.83, 8.647, 19.418], [9.444, 2.571, 17.284], [7.049, 3.596, 17.568], [8.215, 0.352, 10.208], [2.332, 2.336, 13.658], [4.39, 2.385, 18.929], [3.698, 8.83, 14.194]]}, "run_times": ["melt and quench of 2 cells with the learned potential PET-MAD, 64 runs (171 atoms): 3,361 to 6,929 s each on 4 vCPUs (AMD EPYC, Intel Xeon).", "r²SCAN relaxation, 128 runs (171 atoms): 155 to 892 s each on 16 vCPUs (AMD EPYC, Intel Xeon).", "HSE06 single point, 4 runs (171 atoms): 633 to 824 s each on 16 vCPUs (AMD EPYC, Intel Xeon)."]}